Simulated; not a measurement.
{"material": "monolayer BiOI on ZrSiS", "family": "contacts to monolayer semiconductors", "design": {"channel": "BiOI", "contact": "ZrSiS", "face": null}, "system": "monolayer BiOI on ZrSiS", "channel": "BiOI", "contact": "ZrSiS", "contact_structure": "ZrSiS type", "contact_face": "(001)", "method": "One unstrained sheet on a slab of the contact, relaxed in r²SCAN+rVV10 by our DFT code, with 0.1 eV of Gaussian smearing, from a structure that the learned potential PET-MAD had chosen and relaxed. The Fermi level and the electrostatic potential are from r²SCAN+rVV10 single points in our DFT code. The work of separation is from r²SCAN+rVV10 single points on the whole and its two parts, in our DFT code. The free sheet's HSE06 band edges, from our DFT code, with spin–orbit shifts from HSE06 runs with and without the coupling in our DFT code, are placed by the electrostatic potential at the sheet's innermost atoms. The values are the cells' weighted mean. The check against measurements used spin–orbit shifts from r²SCAN+rVV10 in VASP, and wasn't repeated with the shifts that are used here.", "check_against_measurements": {"summary": "Against published spectra of 18 monolayers on clean conductors (such as those of Bruix et al.), hole barriers were 0.20 eV off (root mean square, and 0.64 at worst), and the change from one channel to another 0.13 eV off, while three monolayer transistors' electron barriers (Xing et al. and Liu et al.) were 0.16 to 0.63 eV under the calculated ones. The change from one contact to another is much less sure: in those spectra it was 0.23 eV off, no better than predicting no change (0.20), and in devices, mostly of thicker flakes that were calculated as one sheet, it was 0.34 eV off against 0.42, a gain that rests on one laboratory's series, with only 5 of 14 large calculated changes measured at half their size or more. One more measured contact gave no result, as its relaxation didn't settle. A later comparison, with one spectrum each of MoSSe, WSSe, PtTe₂, phosphorene, arsenene and PbI₂ (such as that of Sakano et al.), was worse: their hole barriers were 0.38 eV off (0.73 for phosphorene), and a change of channel 0.41 eV, against 0.73 for predicting none. Beyond those, only the dichalcogenides of Mo and W, PtSe₂, InSe and GaSe were compared. The other properties, the metallic compounds and most of the other contacts weren't.", "properties": {"electron barrier": {"bar": "missed, with an error of 0.23 eV in a change of contact in spectra, against 0.20 for predicting no change, though it met the bar in devices and, over all the spectra, for a change of channel", "least_change_taken_as_resolved": "0.45 eV"}, "hole barrier": {"bar": "missed, with an error of 0.23 eV in a change of contact in spectra, against 0.20 for predicting no change, though it met the bar in devices and, over all the spectra, for a change of channel", "least_change_taken_as_resolved": "0.45 eV"}}, "failed": {"a barrier's change between two contacts, against spectra": "an error in a change of 0.23 eV, against a bar of 0.40 and 0.20 for predicting no change, though it beat that against devices"}}, "limits": "This is an ideal, clean and static contact to an undoped sheet, unlike a metal that is evaporated straight onto one. The free sheet's edges are moved rigidly, which leaves out the contact's screening of the gap and the mixing of their states. Barriers read from transistors can be far lower. Only pure Fe, Co and Ni have spin, and no charge density wave is looked for, though a contact's free top layer can relax into one. The sheet can shift one thin slab's work function by up to about 0.3 eV.", "definitions": "The electron barrier is the sheet's conduction edge less the Fermi level, and the hole barrier the Fermi level less its valence edge. The spacing is between the two facing planes of atoms. The work of separation parts the two without letting either relax.", "free_sheet": {"structure": "matlockite type", "lattice_A": [3.984, 3.984], "ionisation_energy_eV": 6.767, "electron_affinity_eV": 4.824}, "values": {"electron_barrier_eV": -0.068, "hole_barrier_eV": 2.011, "work_function_of_slab_underside_eV": 4.842, "vacuum_level_change_on_adding_sheet_eV": -0.065, "rigid_work_of_separation_J_per_m2": 0.234, "spacing_between_outer_planes_A": 3.512}, "cells": [{"contact_thickness": "2 layers", "contact_strains": [0.0051, 0.0051], "area_A2": 63.5, "weight": 1, "values": {"electron_barrier_eV": -0.068, "hole_barrier_eV": 2.011, "work_function_of_slab_underside_eV": 4.842, "vacuum_level_change_on_adding_sheet_eV": -0.065, "rigid_work_of_separation_J_per_m2": 0.234, "spacing_between_outer_planes_A": 3.512}, "largest_force_eV_per_A": 0.008, "structure_from_learned_potential": {"cell_A": [[7.969, 0.0, 0.0], [0.0, 7.969, 0.0], [0.0, 0.0, 38.02]], "symbols": ["Bi", "I", "Bi", "O", "O", "I", "Bi", "I", "Bi", "O", "O", "I", "Bi", "I", "Bi", "O", "O", "I", "Bi", "I", "Bi", "O", "O", "I", "S", "S", "S", "S", "S", "Zr", "Zr", "Zr", "Zr", "Zr", "Si", "Si", "Si", "Si", "Si", "Si", "Si", "Si", "Si", "Si", "Zr", "Zr", "Zr", "Zr", "Zr", "S", "S", "S", "S", "S", "S", "S", "S", "S", "S", "Zr", "Zr", "Zr", "Zr", "Zr", "Si", "Si", "Si", "Si", "Si", "Si", "Si", "Si", "Si", "Si", "Zr", "Zr", "Zr", "Zr", "Zr", "S", "S", "S", "S", "S"], "positions_A": [[4.964, 3.448, 29.152], [6.953, 5.439, 31.02], [6.95, 5.438, 26.708], [4.966, 5.44, 27.922], [6.952, 3.45, 27.92], [4.925, 3.479, 24.812], [4.963, 7.433, 29.15], [6.953, 9.423, 31.02], [6.952, 9.424, 26.708], [4.965, 9.428, 27.927], [6.957, 7.43, 27.921], [4.99, 7.474, 24.835], [8.949, 3.45, 29.15], [10.937, 5.439, 31.02], [10.936, 5.438, 26.707], [8.946, 5.434, 27.921], [10.937, 3.449, 27.924], [8.926, 3.407, 24.809], [8.948, 7.434, 29.149], [10.937, 9.422, 31.02], [10.936, 9.424, 26.706], [8.947, 9.422, 27.925], [10.942, 7.431, 27.925], [8.991, 7.409, 24.834], [6.389, 3.182, 21.315], [3.189, 1.587, 21.342], [-0.012, 0.001, 21.312], [4.783, 6.358, 21.31], [1.6, 4.792, 21.319], [3.988, 3.979, 20.385], [0.803, 2.389, 20.386], [5.58, 0.794, 20.381], [2.394, 7.172, 20.383], [7.176, 5.576, 20.375], [4.78, 2.388, 18.214], [1.594, 0.795, 18.215], [6.374, 7.17, 18.212], [3.187, 5.576, 18.214], [7.97, 3.981, 18.213], [5.578, 4.779, 18.212], [2.392, 3.186, 18.215], [7.173, 1.593, 18.213], [3.984, -0.001, 18.213], [0.798, 6.375, 18.212], [6.375, 3.188, 16.043], [3.188, 1.594, 16.043], [0.0, 0.0, 16.043], [4.781, 6.375, 16.043], [1.594, 4.781, 16.043], [3.984, 3.984, 15.159], [0.797, 2.391, 15.159], [5.578, 0.797, 15.159], [2.391, 7.172, 15.159], [7.172, 5.578, 15.159], [6.375, 3.188, 13.178], [3.188, 1.594, 13.178], [0.0, 0.0, 13.178], [4.781, 6.375, 13.178], [1.594, 4.781, 13.178], [3.984, 3.984, 12.294], [0.797, 2.391, 12.294], [5.578, 0.797, 12.294], [2.391, 7.172, 12.294], [7.172, 5.578, 12.294], [4.781, 2.391, 10.122], [1.594, 0.797, 10.122], [6.375, 7.172, 10.122], [3.188, 5.578, 10.122], [7.969, 3.984, 10.122], [5.578, 4.781, 10.122], [2.391, 3.188, 10.122], [7.172, 1.594, 10.122], [3.984, 0.0, 10.122], [0.797, 6.375, 10.122], [6.375, 3.188, 7.954], [3.188, 1.594, 7.954], [0.0, 0.0, 7.954], [4.781, 6.375, 7.954], [1.594, 4.781, 7.954], [3.984, 3.984, 7.0], [0.797, 2.391, 7.0], [5.578, 0.797, 7.0], [2.391, 7.172, 7.0], [7.172, 5.578, 7.0]]}, "structure_after_dft": {"cell_A": [[7.969, 0.0, 0.0], [0.0, 7.969, 0.0], [0.0, 0.0, 38.02]], "symbols": ["Bi", "I", "Bi", "O", "O", "I", "Bi", "I", "Bi", "O", "O", "I", "Bi", "I", "Bi", "O", "O", "I", "Bi", "I", "Bi", "O", "O", "I", "S", "S", "S", "S", "S", "Zr", "Zr", "Zr", "Zr", "Zr", "Si", "Si", "Si", "Si", "Si", "Si", "Si", "Si", "Si", "Si", "Zr", "Zr", "Zr", "Zr", "Zr", "S", "S", "S", "S", "S", "S", "S", "S", "S", "S", "Zr", "Zr", "Zr", "Zr", "Zr", "Si", "Si", "Si", "Si", "Si", "Si", "Si", "Si", "Si", "Si", "Zr", "Zr", "Zr", "Zr", "Zr", "S", "S", "S", "S", "S"], "positions_A": [[4.961, 3.442, 29.139], [6.952, 5.436, 30.99], [6.951, 5.435, 26.7], [4.962, 5.439, 27.915], [6.949, 3.446, 27.915], [4.923, 3.474, 24.831], [4.958, 7.427, 29.137], [6.952, 9.42, 30.989], [6.955, 9.422, 26.697], [4.961, 9.426, 27.918], [6.956, 7.426, 27.915], [4.984, 7.469, 24.854], [8.947, 3.445, 29.14], [10.937, 5.436, 30.99], [10.935, 5.436, 26.697], [8.943, 5.431, 27.915], [10.933, 3.444, 27.918], [8.918, 3.404, 24.828], [8.944, 7.431, 29.138], [10.937, 9.42, 30.991], [10.939, 9.422, 26.694], [8.944, 9.418, 27.918], [10.94, 7.428, 27.918], [8.98, 7.397, 24.85], [6.388, 3.186, 21.326], [3.186, 1.59, 21.358], [-0.016, 0.006, 21.317], [4.78, 6.36, 21.315], [1.599, 4.796, 21.33], [3.984, 3.983, 20.371], [0.798, 2.392, 20.372], [5.577, 0.798, 20.368], [2.391, 7.173, 20.369], [7.173, 5.578, 20.364], [4.781, 2.39, 18.208], [1.594, 0.798, 18.208], [6.374, 7.172, 18.206], [3.188, 5.578, 18.208], [7.97, 3.984, 18.207], [5.578, 4.78, 18.206], [2.392, 3.187, 18.209], [7.172, 1.594, 18.208], [3.983, 0.001, 18.208], [0.797, 6.376, 18.206], [6.375, 3.188, 16.027], [3.188, 1.594, 16.027], [0.0, 0.0, 16.027], [4.781, 6.375, 16.027], [1.594, 4.781, 16.027], [3.984, 3.984, 15.154], [0.797, 2.391, 15.154], [5.578, 0.797, 15.154], [2.391, 7.172, 15.154], [7.172, 5.578, 15.154], [6.375, 3.188, 13.184], [3.188, 1.594, 13.184], [0.0, 0.0, 13.184], [4.781, 6.375, 13.184], [1.594, 4.781, 13.184], [3.984, 3.984, 12.312], [0.797, 2.391, 12.312], [5.578, 0.797, 12.312], [2.391, 7.172, 12.312], [7.172, 5.578, 12.312], [4.781, 2.391, 10.131], [1.594, 0.797, 10.131], [6.375, 7.172, 10.131], [3.188, 5.578, 10.131], [7.969, 3.984, 10.131], [5.578, 4.781, 10.131], [2.391, 3.188, 10.131], [7.172, 1.594, 10.131], [3.984, 0.0, 10.131], [0.797, 6.375, 10.131], [6.375, 3.188, 7.97], [3.188, 1.594, 7.97], [0.0, 0.0, 7.97], [4.781, 6.375, 7.97], [1.594, 4.781, 7.97], [3.984, 3.984, 7.002], [0.797, 2.391, 7.002], [5.578, 0.797, 7.002], [2.391, 7.172, 7.002], [7.172, 5.578, 7.002]]}}], "notes_on_the_results": {"notes": ["in the slab's own method the sheet's conduction edge lies at +0.09 eV from the Fermi level, so with 0.1 eV of smearing electrons enter that band and hold the Fermi level there; the electron barrier uses HSE06's edge with its spin–orbit shift, which lies at −0.16 eV from that one"]}, "run_times": ["starting structure from the learned potential PET-MAD (84 atoms): 48 s on 16 vCPUs (AMD EPYC).", "r²SCAN+rVV10 relaxation in our DFT code (84 atoms): 199 s on 16 vCPUs (AMD EPYC).", "r²SCAN+rVV10 single point in our DFT code (84 atoms): 248 s on 60 vCPUs (AMD EPYC).", "r²SCAN+rVV10 single points on the whole and its two parts in our DFT code (84 atoms): 133 s on 16 vCPUs (AMD EPYC).", "HSE06 run on the free sheet of BiOI for its spin–orbit shifts, without the coupling, started from r²SCAN, in our DFT code (6 atoms): 30 s on 16 vCPUs (Intel Xeon).", "HSE06 run on the free sheet of BiOI for its spin–orbit shifts, with the coupling, started from r²SCAN, in our DFT code (6 atoms): 369 s on 16 vCPUs (Intel Xeon)."]}